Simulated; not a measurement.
{"material": "amorphous SiO₂/largely crystalline HfO₂ with an oxide layer of 75% Zr and 25% P", "family": "dipole layers between amorphous silica and largely crystalline hafnia", "design": {"dopant": "P", "codopant": "Zr", "share": 75}, "added_cations_1e14_per_cm2": {"P": 1.81, "Zr": 5.44}, "method": "Learned potentials made this structure. NEP89 quenched the two films, and PET-MAD relaxed them, and then, with every mass set to 25 u, melted the middle of the stack at 5000 K, held it at 3200 K for 4.5 ps, cooled it to 1400 K in 9 ps and then to 100 K, and relaxed it. r²SCAN at 500 eV (PAW, Γ point, dipole correction) then relaxed it for up to 12 steps, towards 0.12 eV/Å. Atoms tagged 0 stayed where the potentials put them, and those tagged 2 moved as one body. The undoped stacks' and crystalline oxides' values were calculated beforehand in the DFT code, with the same PAW files. A threshold shift is the vacuum step of a blank, which is the same stack with a layer of HfO₂, less this stack's. In trials with P alone, no chain of bonds joined the silica to the hafnia in 3 of 16 cells. The shift of such a cell is that of two separate faces with the oxide between them, and not of a bonded gate stack.", "check_against_measurements": "This method missed its check: for six elements, differences between mean shifts were 0.32 V off, where 0.25 was allowed and predicting no change gives 0.44. That supports a large change's direction, and not its size. The other quantities are unchecked. No measured shift was compared for P. No measured shift was compared for Zr.", "limits": "There is no silicon channel, gate metal or fixed charge, and the layer was put at the interface by hand. The potentials have no explicit long-range electrostatics. PET-MAD's energies favour large dipoles more than r²SCAN's do, so it probably exaggerates differences between layers. The slab's free faces can set its gap. The melt's height is fixed by an assumed volume for each oxide, which the added thickness mostly repeats.", "note": "This is one small glass. Its step scatters from glass to glass by 0.6 to 1.2 V, depending on the layer, so only the mean of many is a prediction. A state's shares are as the DFT code divides it among the atoms, and another division would give other shares.", "zero_of_the_shifts": "The blank only adds HfO₂ to HfO₂, which should shift nothing, yet its vacuum step lies 0.26 ± 0.05 V from that of the stack with no layer, for an unknown cause. So the zero of these shifts is unsure by about that much, and those from the blank were mostly more negative than the measured ones. This layer's mean shift is negative from the blank and positive from the stack with no layer, so the calculation doesn't show which way it moves a threshold.", "threshold_shift_of_all_cells_V": {"mean": -0.114, "standard_error": 0.075, "cells": 125, "mean_from_the_stack_with_no_layer": 0.138}, "r2SCAN": {"vacuum_step_hafnia_less_silica_eV": -1.966, "slab_gap_eV": 4.024, "highest_filled_state_shares": {"Si": 0.0, "O": 0.96, "Hf": 0.03, "Zr": 0.01, "P": 0.0}, "lowest_empty_state_shares": {"Si": 0.0, "O": 0.4, "Hf": 0.6, "Zr": 0.0, "P": 0.0}, "threshold_shift_V": 0.272, "largest_force_left_eV_per_angstrom": 0.074, "dopants": {"P": {"effective_coordination_number": 3.94, "oxygen_bond_angstrom": 1.539, "share_of_its_oxygens_on_Si": 0.12, "share_of_its_oxygens_on_Hf": 0.5}, "Zr": {"effective_coordination_number": 5.01, "oxygen_bond_angstrom": 2.067, "share_of_its_oxygens_on_Si": 0.34, "share_of_its_oxygens_on_Hf": 0.59}}, "Si_O_Si_bridges": 42, "oxygens_on_one_Si": 12, "O_O_bonds": 0}, "structure_from_the_learned_potentials": {"cell_angstrom": [10.5, 10.5, 30.0], "elements": "Si O O O O O Si O O O O O Si Si O Si O O O Si O O O Si O Si Si Si O O Si Si O Si Si Si O O O Si Si O Si O O Si O O O O O Si O Si O O O O Si O Si O Si O O O O O O O O O O O O O O O Hf Hf O O O O O Hf Hf Hf Hf O O O O O O O Hf O Hf Hf O Hf O Hf Hf O O O O O Hf O O O O O O Hf O O O Hf O O Hf Hf O Hf O O Hf O Hf Hf O Hf O O O O O O Hf Hf Zr O O O P O O O O Zr Zr O O O Zr O O O O Zr O Zr P O O", "tags": "1101111100111111100001001000011101100010000010000010101010100010111001111112221212212121112122112122222122211121121221121211111222122122111222111111111111111111111111111", "positions_angstrom": [[9.962, 1.354, 12.089], [1.755, 10.482, 17.347], [5.498, 1.942, 8.041], [4.991, 7.621, 12.131], [7.3, 4.281, 11.363], [3.649, 8.311, 9.99], [2.695, 7.044, 9.623], [2.688, 9.582, 12.609], [8.62, 5.064, 6.942], [3.021, 6.167, 8.248], [3.045, 1.828, 12.682], [4.129, 4.954, 16.356], [5.026, 8.644, 10.838], [6.051, 3.657, 12.256], [0.919, 7.221, 12.177], [0.7, 3.941, 11.968], [7.201, 8.6, 13.119], [2.45, 4.68, 6.039], [6.457, 4.384, 8.271], [3.416, 8.642, 6.503], [3.221, 0.674, 7.681], [8.313, 5.81, 9.469], [1.993, 8.897, 7.299], [6.089, 3.212, 7.219], [0.022, 2.72, 12.787], [8.752, 9.887, 7.564], [2.376, 6.126, 6.733], [6.188, 8.374, 8.054], [5.011, 3.895, 6.216], [3.731, 1.686, 10.153], [2.204, 6.276, 12.402], [3.328, 2.73, 11.333], [9.232, 0.253, 6.264], [8.483, 5.342, 11.001], [0.972, 10.385, 15.946], [0.744, 7.982, 7.825], [3.233, 3.182, 8.034], [9.786, 8.64, 7.736], [1.17, 7.59, 9.354], [7.53, 5.58, 8.058], [8.826, 3.444, 6.843], [0.48, 1.343, 7.882], [0.002, 1.269, 6.322], [3.533, 9.895, 5.472], [2.841, 6.072, 10.931], [3.462, 3.5, 6.435], [7.404, 2.807, 6.372], [4.726, 8.61, 7.436], [8.807, 0.345, 8.883], [3.287, 2.171, 5.528], [6.645, 3.067, 15.981], [3.953, 1.818, 8.583], [0.648, 0.294, 12.559], [2.821, 0.724, 6.075], [1.884, 3.388, 10.967], [9.991, 2.781, 5.915], [4.545, 3.772, 11.57], [9.069, 2.975, 8.385], [4.577, 7.869, 13.69], [6.768, 6.92, 7.636], [9.789, 1.638, 8.942], [0.836, 6.633, 6.895], [2.231, 0.532, 13.106], [7.237, 9.408, 7.39], [5.394, 10.078, 11.464], [10.154, 1.71, 10.505], [8.569, 0.761, 12.563], [3.229, 7.18, 5.822], [1.272, 0.677, 5.561], [9.985, 4.735, 11.231], [6.077, 4.544, 13.601], [6.159, 8.385, 9.675], [0.755, 8.714, 15.608], [3.477, 5.266, 20.795], [8.898, 1.718, 20.881], [10.006, 5.343, 24.478], [1.949, 5.349, 24.518], [7.517, 3.601, 22.71], [2.852, 8.771, 18.814], [0.801, 0.094, 24.098], [3.868, 8.55, 16.941], [10.043, 3.593, 22.521], [1.95, 8.843, 24.518], [1.71, 2.767, 17.353], [4.751, 5.355, 24.459], [10.473, 0.424, 20.431], [3.381, 8.848, 22.983], [2.457, 1.43, 18.679], [5.135, 10.132, 16.193], [3.902, 8.537, 20.598], [4.752, 1.854, 24.461], [9.341, 9.86, 19.302], [10.043, 7.095, 22.522], [4.792, 7.1, 22.501], [3.685, 1.884, 20.629], [0.005, 5.356, 16.952], [8.634, 5.351, 23.006], [8.971, 2.291, 17.59], [8.634, 1.851, 23.005], [0.801, 7.096, 24.1], [7.519, 7.103, 22.71], [6.042, 0.103, 24.093], [4.751, 8.852, 24.457], [5.73, 7.353, 20.65], [0.803, 3.595, 24.1], [2.263, 0.095, 22.7], [4.791, 3.598, 22.505], [6.857, 0.566, 18.877], [6.224, 2.092, 12.554], [6.229, 5.324, 20.52], [6.044, 3.602, 24.093], [1.777, 10.222, 19.873], [6.197, 3.5, 18.673], [7.191, 5.353, 24.522], [4.107, 0.015, 18.749], [2.266, 3.598, 22.703], [10.006, 8.851, 24.477], [7.542, 5.76, 18.789], [7.826, 7.28, 20.078], [1.953, 1.844, 24.517], [8.248, 6.592, 14.378], [6.044, 7.103, 24.09], [3.66, 3.914, 18.842], [10.05, 0.588, 15.716], [5.288, 0.352, 20.335], [7.357, 4.823, 15.036], [1.095, 7.875, 18.457], [3.382, 1.848, 22.986], [7.194, 1.854, 24.528], [7.515, 0.104, 22.711], [5.053, 3.633, 20.444], [7.191, 8.854, 24.523], [3.382, 5.35, 22.985], [7.814, 2.3, 19.319], [2.263, 7.098, 22.698], [8.633, 8.854, 23.004], [5.297, 6.999, 14.838], [8.805, 4.279, 19.243], [6.491, 9.225, 20.593], [4.79, 0.101, 22.504], [10.011, 1.845, 24.474], [10.042, 0.091, 22.519], [7.622, 8.999, 18.782], [10.463, 7.295, 17.06], [4.896, 6.716, 16.796], [0.718, 2.064, 19.565], [2.97, 7.17, 13.607], [8.813, 3.5, 14.814], [8.316, 7.591, 13.214], [1.997, 0.328, 14.718], [9.572, 8.438, 13.397], [6.774, 5.608, 16.849], [5.783, 7.197, 18.645], [6.616, 0.185, 12.971], [4.979, 3.314, 16.975], [3.283, 6.431, 18.581], [6.8, 0.55, 15.022], [1.589, 4.888, 12.974], [0.147, 3.682, 18.082], [8.649, 7.411, 17.75], [1.379, 4.894, 19.372], [4.777, 9.42, 14.254], [6.59, 9.196, 17.047], [8.377, 1.802, 15.686], [4.34, 1.472, 16.666], [1.065, 8.648, 13.448], [2.85, 5.188, 19.355], [8.366, 6.726, 11.904], [6.271, 2.087, 20.813]]}, "structure_after_r2SCAN": {"cell_angstrom": [10.5, 10.5, 30.0], "elements": "Si O O O O O Si O O O O O Si Si O Si O O O Si O O O Si O Si Si Si O O Si Si O Si Si Si O O O Si Si O Si O O Si O O O O O Si O Si O O O O Si O Si O Si O O O O O O O O O O O O O O O Hf Hf O O O O O Hf Hf Hf Hf O O O O O O O Hf O Hf Hf O Hf O Hf Hf O O O O O Hf O O O O O O Hf O O O Hf O O Hf Hf O Hf O O Hf O Hf Hf O Hf O O O O O O Hf Hf Zr O O O P O O O O Zr Zr O O O Zr O O O O Zr O Zr P O O", "tags": "1101111100111111100001001000011101100010000010000010101010100010111001111112221212212121112122112122222122211121121221121211111222122122111222111111111111111111111111111", "positions_angstrom": [[9.877, 1.472, 12.126], [1.479, 10.473, 16.986], [5.498, 1.942, 8.041], [5.011, 7.706, 11.998], [7.345, 4.137, 11.208], [3.618, 8.364, 9.903], [2.696, 7.059, 9.601], [2.632, 9.666, 12.333], [8.62, 5.064, 6.942], [3.021, 6.167, 8.248], [3.011, 1.914, 12.601], [3.919, 5.17, 15.927], [4.981, 8.732, 10.739], [6.009, 3.684, 12.072], [0.896, 7.068, 12.188], [0.729, 3.984, 11.948], [7.19, 8.708, 13.063], [2.45, 4.68, 6.039], [6.457, 4.384, 8.271], [3.416, 8.642, 6.503], [3.221, 0.674, 7.681], [8.322, 5.834, 9.463], [1.993, 8.897, 7.299], [6.089, 3.212, 7.219], [0.086, 2.773, 12.8], [8.752, 9.887, 7.564], [2.376, 6.126, 6.733], [6.188, 8.374, 8.054], [5.011, 3.895, 6.216], [3.657, 1.632, 10.126], [2.274, 6.261, 12.401], [3.282, 2.766, 11.222], [9.232, 0.253, 6.264], [8.465, 5.294, 10.972], [0.736, 10.45, 15.564], [0.744, 7.982, 7.825], [3.233, 3.182, 8.034], [9.786, 8.64, 7.736], [1.16, 7.587, 9.357], [7.53, 5.58, 8.058], [8.826, 3.444, 6.843], [0.48, 1.343, 7.882], [0.002, 1.269, 6.322], [3.533, 9.895, 5.472], [2.885, 6.114, 10.913], [3.462, 3.5, 6.435], [7.404, 2.807, 6.372], [4.726, 8.61, 7.436], [8.807, 0.345, 8.883], [3.287, 2.171, 5.528], [6.451, 3.253, 15.432], [3.953, 1.818, 8.583], [0.58, 0.361, 12.362], [2.821, 0.724, 6.075], [1.833, 3.424, 10.861], [9.991, 2.781, 5.915], [4.539, 3.772, 11.32], [9.069, 2.975, 8.385], [4.606, 7.958, 13.541], [6.768, 6.92, 7.636], [9.789, 1.638, 8.942], [0.836, 6.633, 6.895], [2.174, 0.595, 12.902], [7.237, 9.408, 7.39], [5.324, 10.179, 11.357], [9.984, 1.794, 10.532], [8.5, 1.051, 12.84], [3.229, 7.18, 5.822], [1.272, 0.677, 5.561], [9.989, 4.786, 11.259], [5.966, 4.78, 13.244], [6.167, 8.441, 9.659], [0.447, 8.825, 15.126], [3.223, 5.3, 20.353], [8.582, 1.703, 20.39], [9.673, 5.339, 24.001], [1.616, 5.345, 24.04], [7.184, 3.597, 22.232], [2.435, 8.755, 18.316], [0.468, 0.09, 23.62], [3.562, 8.594, 16.489], [9.71, 3.589, 22.043], [1.617, 8.839, 24.04], [1.42, 2.811, 16.888], [4.417, 5.351, 23.982], [10.237, 0.47, 19.96], [3.048, 8.844, 22.505], [2.258, 1.502, 18.144], [4.949, 10.273, 16.208], [3.677, 8.652, 20.154], [4.419, 1.85, 23.983], [9.06, 10.03, 18.746], [9.71, 7.091, 22.044], [4.459, 7.096, 22.023], [3.401, 1.879, 20.059], [-0.349, 5.329, 16.52], [8.301, 5.347, 22.528], [8.697, 2.364, 17.088], [8.3, 1.847, 22.527], [0.468, 7.092, 23.622], [7.186, 7.099, 22.232], [5.709, 0.099, 23.615], [4.418, 8.848, 23.979], [5.498, 7.354, 20.27], [0.469, 3.591, 23.622], [1.93, 0.091, 22.222], [4.458, 3.594, 22.027], [6.431, 0.541, 18.206], [6.107, 2.157, 12.573], [6.057, 5.28, 20.27], [5.71, 3.598, 23.615], [1.497, 10.175, 19.462], [6.022, 3.607, 18.251], [6.858, 5.349, 24.045], [3.838, -0.075, 18.184], [1.932, 3.594, 22.225], [9.673, 8.847, 23.999], [7.292, 5.684, 18.458], [7.569, 7.302, 19.672], [1.619, 1.84, 24.04], [8.563, 6.961, 14.36], [5.71, 7.099, 23.612], [3.458, 4.059, 18.363], [9.891, 0.751, 15.309], [4.925, 0.279, 19.841], [7.219, 5.096, 14.692], [0.711, 7.916, 17.756], [3.049, 1.844, 22.508], [6.86, 1.85, 24.05], [7.182, 0.1, 22.233], [4.823, 3.65, 19.982], [6.857, 8.85, 24.046], [3.048, 5.346, 22.507], [7.527, 2.225, 18.796], [1.929, 7.094, 22.22], [8.3, 8.85, 22.526], [5.46, 7.068, 14.569], [8.555, 4.206, 18.884], [6.256, 9.251, 20.108], [4.457, 0.097, 22.026], [9.677, 1.841, 23.996], [9.708, 0.087, 22.041], [7.437, 8.976, 18.374], [10.035, 7.255, 16.41], [4.727, 6.901, 16.471], [0.492, 2.074, 19.103], [3.026, 7.254, 13.509], [8.657, 3.803, 14.408], [8.353, 7.744, 13.023], [1.926, 0.366, 14.492], [9.52, 8.64, 12.642], [6.583, 5.615, 16.528], [5.42, 6.883, 18.379], [6.406, 0.215, 12.971], [4.828, 3.551, 16.503], [2.895, 6.557, 18.204], [6.581, 0.63, 15.011], [1.722, 4.839, 12.945], [-0.13, 3.7, 17.679], [8.371, 7.4, 17.373], [1.128, 4.889, 18.959], [4.741, 9.523, 14.102], [6.165, 8.861, 16.786], [8.221, 2.001, 15.122], [4.036, 1.731, 16.544], [0.986, 8.732, 13.103], [2.581, 5.254, 18.919], [8.141, 6.595, 11.968], [5.96, 2.019, 20.274]]}, "run_times": ["melt and quench of 2 cells with the learned potential PET-MAD, 64 runs (169 atoms): 2,249 to 5,240 s each on 4 vCPUs (AMD EPYC, Intel Xeon).", "r²SCAN relaxation, 126 runs (169 atoms): 118 to 813 s each on 16 vCPUs (AMD EPYC, Intel Xeon).", "HSE06 single point, 3 runs (169 atoms): 500 to 731 s each on 16 vCPUs (AMD EPYC)."]}